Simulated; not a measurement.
{"step": "SiH4* + Cl* → SiH3* + HCl*", "face": "MnP-type RhSi(011)", "about": "Part of a network of reactions for the thermal atomic layer deposition of RhSi on itself. The slab was cut from the crystal at rev-vdW-DF2's lattice (a = 5.570, b = 3.107, c = 6.393 Å), and is 7.0 Å thick, with its lowest 50% of atoms held and Si outermost. In rev-vdW-DF2 it had the lowest surface energy of 38 endings of 9 low-index faces that aren't polar, each in its smallest cell, at chemical potentials midway between those of the film's equilibria with its two neighbouring solids. In rev-vdW-DF2's tests of this slab with Cl, CO and an adatom, a finer k-mesh than the energies' moved an energy of adsorption by up to 0.02 eV (1.2%), and more held layers by 0.05 eV (3.8%), where the percentages are of those energies' mean size. The film is taken to be this form of the crystal, though it may grow in another, or be amorphous.", "method": "Plane-wave PAW DFT in our DFT code. rev-vdW-DF2 made the structures and vibrations, from starts that learned potentials proposed, and r²SCAN+rVV10, optB88-vdW and RPBE are single points on those structures. optB88-vdW is close kin to rev-vdW-DF2, so their agreement shows little, and RPBE has no dispersion, so it binds large fragments too weakly. A star marks what is adsorbed. Each fragment is alone in its cell on a clean face, where a film that grows is crowded and rough. Energies are electronic, with no zero-point energy unless they say so. The slab is Rh48Si48, with its lowest 48 atoms held, in a cell of 1.58 nm² by 25 Å, with a dipole correction. Its k-mesh is 2×2 shifted for structures and 2×2 shifted for energies, which are extrapolated from a Gaussian smearing of 0.2 eV. Each energy had a search for lower electronic states. rev-vdW-DF2's also tested for a magnet, and the other methods have spin only where it found one. Wavenumbers are with the slab held still, so by the reduced mass the stretch of a bond to one of its atoms is too low, by up to about half where that atom is much the lighter. Reactants and products are each at their lowest found, and apart, from runs that aren't among those timed here. For a metal complex that any cycle doses, a whole silane, H2, O2, O3 and N2O, that is only among the forms in which it lands from the gas. Atoms count as bonded within 1.22 times the sum of their covalent radii plus 0.1 Å, and hollows of different stacking aren't told apart.", "search": "The learned potential PET-MAD began 18 scans and 40 guesses with the bonds half made, and refined the lowest, which it also tried at 24 other places. Another learned potential climbed from 32 copies of the lowest tops. DFT tried 2 of the lowest paths, and a lower one may exist. Moves between sites and conformers are taken to be faster than the step. One calculator jumped between all these structures, which is the likely cause of any warning on its trajectory's energy.", "known_errors": ["Against 15 barriers of small molecules on Ru, Rh, Ir and NiAl, derived from measurements (three are those of functionals that match molecular beams, one of them RPBE), the mean absolute error was 0.41 eV (46% of the mean size) in rev-vdW-DF2, 0.50 (55%) in r²SCAN+rVV10, 0.35 (39%) in optB88-vdW and 0.16 (18%) in RPBE. On average rev-vdW-DF2 put the 7 from the gas 0.56 eV (77%) too low, the 5 splittings on the surface 0.29 eV (31%) too low and the 3 recombinations 0.28 eV (22%) too high. In rev-vdW-DF2, 29 differences between them of over 0.2 eV (0.87 on average) were 58% off, and 86% had the right sign. So rev-vdW-DF2 missed our pass mark (0.2 eV and 25%, with differences under 50% off and 85% right in sign). RPBE met it. Trends between faces are barely tested. No measured case had a halogen, a precursor or a large ligand, or was on Mo or a silicide.", "A random 162 steps were searched again on PET-MAD alone, about three times as hard and from another seed. In rev-vdW-DF2 its top was over 0.1 eV lower (about 14% of a typical barrier) in 24, and that much higher in 11. Only 10 of the lower ones were converged saddles that lead to the products, and those were at most 0.5 eV lower.", "As a test of the program alone, VASP made r²SCAN+rVV10 single points on the same structures for 1099 steps of smaller fragments without spin. Its barriers differed from our DFT code's by a mean 0.004 eV (0.6% of their mean size), and by at most 0.03."], "outcome": "The top is a saddle that was converged on DFT's forces, with a negative curvature along its mode. DFT relaxations from its two sides gave the structures before and after it. Those could stop at 0.05 eV/Å, so either may be a shelf and no true minimum.", "top_above_the_reactants_eV": {"r²SCAN+rVV10": 1.61, "optB88-vdW": 1.53, "RPBE": 1.44}, "reaction_energy_eV": {"rev-vdW-DF2": 0.3, "r²SCAN+rVV10": 0.33, "optB88-vdW": 0.4, "RPBE": 0.38, "range": "0.10 eV, 28% of their mean size (0.10 eV without RPBE)", "signs": "agree"}, "rates": {"about": "By transition-state theory, at kT/h over the highest in free energy of the top and the two sides, with no tunnelling, diffusion or count of equivalent paths. Where two fragments meet, a constant is per site, and is to be multiplied by both coverages. The adsorbate's atoms vibrate harmonically on a rigid slab, with imaginary modes and those under 50 cm⁻¹ raised to that, which understates the entropy of what is loosely bound.", "°C": [200, 300, 400], "forward": {"rev-vdW-DF2_zero_point_change_to_the_top_eV": -0.11, "rev-vdW-DF2_prefactor_over_the_top_at_300_°C_per_s": "1.9e+13", "log10_rate_constant_per_s": {"rev-vdW-DF2": [-1.7, 1.0, 2.9], "r²SCAN+rVV10": [-2.8, 0.1, 2.1], "optB88-vdW": [-1.9, 0.8, 2.8], "RPBE": [-0.9, 1.6, 3.4], "range": [1.9, 1.5, 1.3], "range_without_RPBE": [1.1, 0.9, 0.8]}}, "backward": {"rev-vdW-DF2_zero_point_change_to_the_top_eV": -0.07, "rev-vdW-DF2_prefactor_over_the_top_at_300_°C_per_s": "1.1e+13", "log10_rate_constant_per_s": {"rev-vdW-DF2": [0.8, 3.0, 4.6], "r²SCAN+rVV10": [0.1, 2.4, 4.1], "optB88-vdW": [1.8, 3.8, 5.2], "RPBE": [2.4, 4.3, 5.7], "range": [2.3, 1.9, 1.6], "range_without_RPBE": [1.7, 1.4, 1.1]}}}, "in_rev-vdW-DF2": {"apart": {"SiH4*": "Si to 1 Rh; H to 1 Rh", "Cl*": "Cl to 1 Si", "HCl*": "no bond to the slab", "SiH3*": "Si to 2 Rh; H to 1 Rh"}, "along_the_path": {"before": {"eV_against_the_top_on_the_structures_mesh": -1.35, "parting_Si1–H2_Å": 1.5, "forming_H2–Cl6_Å": 3.76, "bonded": "Cl to 1 Si"}, "top": {"eV_against_the_top_on_the_structures_mesh": 0.0, "parting_Si1–H2_Å": 1.95, "forming_H2–Cl6_Å": 1.61, "bonded": "Si to 1 Si; Cl to 1 Si"}, "after": {"eV_against_the_top_on_the_structures_mesh": -0.51, "parting_Si1–H2_Å": 2.9, "forming_H2–Cl6_Å": 1.32, "bonded": "Si to 1 Si"}}, "at_the_top": {"bonds_to_the_slab_Å": {"Si1–Si(s)": [2.5], "Cl6–Si(s)": [2.39]}, "own_bonds_Å": {"Si1–H3": 1.5, "Si1–H4": 1.5, "Si1–H5": 1.49, "H2–Cl6": 1.61}, "bader_charge_e": -0.31, "bader_charges_e": {"Si1": 1.95, "H2": 0.11, "H3": -0.62, "H4": -0.63, "H5": -0.63, "Cl6": -0.48}, "work_function_eV": {"clean": 4.84, "with_it": 4.8}, "largest_move_of_a_slab_atom_Å": 0.19, "wavenumbers_cm-1": "856i 47 54 71 99 157 204 254 409 442 667 793 885 902 923 2097 2129 2158", "structure_Å": "Si1 0.00 0.00 2.55; H2 1.62 0.82 1.85; H3 -1.17 -0.93 2.40; H4 0.91 -0.57 3.59; H5 -0.50 1.35 2.96; Cl6 2.83 1.75 2.37; Si(s) 0.79 -0.08 0.18; Si(s) 3.19 2.43 0.11"}}, "run_times": ["a search for a fragment's poses with the learned potential PET-MAD (101 atoms): 139 s on 16 vCPUs (AMD EPYC).", "a search for a step's saddles with the learned potential PET-MAD (102 atoms): 1,891 s on 16 vCPUs (AMD EPYC).", "rev-vdW-DF2 search for a saddle and its ends in our DFT code, with the learned potential PET-MAD choosing the steps, 2 runs (102 atoms): 914 to 1,091 s each on 16 vCPUs (AMD EPYC).", "rev-vdW-DF2 relaxation of a slab in our DFT code (96 atoms): 34 s on 16 vCPUs (AMD EPYC).", "rev-vdW-DF2 single point on a slab in our DFT code, with a search for lower electronic states, 3 runs (96 to 102 atoms): 30 to 293 s each on 16 vCPUs (AMD EPYC).", "r²SCAN+rVV10 single point on a slab in our DFT code, with a search for lower electronic states, 2 runs (96 to 102 atoms): 138 to 560 s each on 16 vCPUs (AMD EPYC, Intel Xeon).", "optB88-vdW single point on a slab in our DFT code, with a search for lower electronic states, 2 runs (96 to 102 atoms): 26 to 135 s each on 16 vCPUs (AMD EPYC, Intel Xeon).", "RPBE single point on a slab in our DFT code, with a search for lower electronic states, 2 runs (96 to 102 atoms): 19 to 74 s each on 16 vCPUs (AMD EPYC, Intel Xeon).", "searches for saddles and their ends with a learned potential, and not DFT (102 atoms): 24 s on one shared H100.", "rev-vdW-DF2 force constants of an adsorbate by finite differences in our DFT code (102 atoms): 1,145 s on 16 vCPUs (Intel Xeon)."]}